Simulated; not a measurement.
{"formula": "Sc2TiIn", "space_group": "Cmcm", "property": "plasma frequency and Fermi velocity", "method": {"name": "r²SCAN", "program": "The DFT code and BoltzTraP2 26.3.1", "known_error": "In our tests on 28 metals, its plasma frequencies missed the measured ones by 13% in the median and were mostly too high, most of all in the magnets Fe and FeSn, at 1.7 and 2.6 times the measured."}, "notes": ["BoltzTraP2 interpolated the bands from 1853 irreducible k-points. The sums over the Fermi surface are at 300 K, without spin–orbit coupling. The plasma frequency is Drude's, unscreened. All electrons are taken to have one mean free path λ, which isn't calculated. Correlations that make electrons heavier are left out.", "These are the figures of the magnetic order that is given, and can change much with that order.", "The remaining notes are on the crystal's structure and ground state.", "r²SCAN can give a metal moments that are too large, or that the real one lacks, and can choose the wrong order."], "structure": {"cell": {"a": 6.617, "b": 10.444, "c": 5.049}, "sites": [["Sc", "8g", 0.2528, 0.1008, 0.25], ["Ti", "4c", 0, 0.8603, 0.25], ["In", "4c", 0, 0.3386, 0.25]], "relaxed_in": "r²SCAN", "starting_structure": "a calculated one from the Open Quantum Materials Database"}, "values": {"plasma_frequency_eV": 1.61, "rms_fermi_velocity_1e5_m_per_s": 1.96, "resistivity_times_mean_free_path_1e-16_ohm_m2": 38.9, "lowest_plasma_frequency_eV": 1.4, "highest_plasma_frequency_eV": 1.77, "resistivity_times_mean_free_path_along_best_axis_1e-16_ohm_m2": 31.8, "resistivity_times_mean_free_path_along_worst_axis_1e-16_ohm_m2": 59.9}, "ground_state": {"method": "r²SCAN", "program": "dft", "energy_above_hull_meV_per_atom": 24, "magnetic_order": "antiferromagnetic"}, "notes_on_the_results": {"notes": ["The plasma frequency is 1.77 eV along a, 1.65 along c and 1.40 along b, with a root mean square of 1.61. On their own k-mesh, these sums have 0.57 states per eV and atom at the Fermi level.", "The resistivity times λ is 31.8 × 10⁻¹⁶ Ω m² along a, 34.6 along c and 59.9 along b, with a harmonic mean of 38.9."]}, "run_times": {"this_property": ["r²SCAN single point with band energies, 11 runs (16 atoms, 256 k-points, spin-polarised): from 26 s (bands at 48 k-points) to 2.2 min (bands at 715 k-points) on 16 vCPUs (AMD EPYC), summing to 14 min.", "BoltzTraP2, band interpolation and Boltzmann transport, 5 runs (16 atoms, 18 bands): from 3 s (48 irreducible k-points) to 19 s (1,853 irreducible k-points) on 4 vCPUs (Intel Xeon), summing to 35 s.", "Together these used 3.8 vCPU-hours."]}}